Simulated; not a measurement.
{"formula": "C14H10Hg2S2", "space_group": "P-1", "property": "band gap", "method": {"name": "HSE06, without phonons or spin–orbit coupling, but for the values that name the coupling", "program": "dft", "known_error": ""}, "notes": ["The change that spin–orbit coupling makes to the gap is from HSE06 made self-consistent with it.", "Coordinates of k are in the reciprocal axes of the conventional cell."], "caution": "The crystal's structure or ground state is in some doubt; see the notes after the results.", "structure": {"cell": {"a": 7.922, "b": 9.153, "c": 9.551, "alpha": 91.59, "beta": 90.12, "gamma": 74.33}, "sites": [["Hg", "2i", 0.0481, 0.2361, 0.3794], ["Hg", "2i", 0.3633, 0.9524, 0.1621], ["C", "2i", 0.0669, 0.7212, 0.0939], ["C", "2i", 0.0827, 0.7536, 0.2353], ["C", "2i", 0.0488, 0.1913, 0.0018], ["C", "2i", 0.1135, 0.5574, 0.68], ["C", "2i", 0.1561, 0.1119, 0.0797], ["C", "2i", 0.2065, 0.6391, 0.3037], ["C", "2i", 0.2026, 0.0401, 0.4598], ["C", "2i", 0.2877, 0.5177, 0.2162], ["C", "2i", 0.2866, 0.9423, 0.5369], ["C", "2i", 0.357, 0.8432, 0.7766], ["C", "2i", 0.378, 0.837, 0.6322], ["C", "2i", 0.4196, 0.3817, 0.2486], ["C", "2i", 0.4194, 0.2152, 0.7756], ["C", "2i", 0.4717, 0.7209, 0.843], ["H", "2i", -0.0051, 0.143, 0.7135], ["H", "2i", 0.1238, 0.4721, 0.5961], ["H", "2i", 0.0598, 0.5193, 0.7727], ["H", "2i", 0.2437, 0.5697, 0.7037], ["H", "2i", 0.2395, 0.6451, 0.4134], ["H", "2i", 0.2602, 0.9337, 0.8306], ["H", "2i", 0.3164, 0.233, 0.8548], ["H", "2i", 0.3713, 0.1793, 0.677], ["H", "2i", 0.4548, 0.321, 0.7613], ["H", "2i", 0.4748, 0.7053, 0.955], ["S", "2i", 0.2081, 0.5455, 0.0476], ["S", "2i", 0.4586, 0.3239, 0.4195]], "relaxed_in": "r²SCAN+rVV10", "starting_structure": "a measured one from the Crystallography Open Database"}, "values": {"band_gap_eV": 2.35, "gap_type": "indirect", "valence_top_at": "zone-boundary point k = (0.5, 0, 0.5)", "conduction_bottom_at": "Γ", "least_direct_gap_eV": 2.42, "least_direct_gap_at": "Γ", "band_gap_with_spin_orbit_eV": 2.35, "least_direct_gap_with_spin_orbit_eV": 2.41}, "ground_state": {"method": "r²SCAN+rVV10", "program": "dft", "energy_above_hull_meV_per_atom": 397, "band_gap_eV": 1.81, "band_gap_with_spin_orbit_eV": 1.81, "magnetic_order": "none"}, "notes_on_the_results": {"notes": ["The remaining notes are on the crystal's structure and ground state.", "The crystal's relaxation moved far from the starting structure.", "Its volume ends 8% smaller and its cell's a ends 8% shorter than in the measured structure from which it began. The calculation leaves out thermal and zero-point expansion."]}, "run_times": {"this_property": ["HSE06 single point with band energies, 2 runs (56 atoms): 38 s (8 k-points, bands at 1 k-point) and 63 s (18 k-points, bands at 6 k-points) on 32 vCPUs (Intel Xeon).", "HSE06+SOC single point with band energies (56 atoms, 8 k-points, bands at 1 k-point): 3.0 min on 32 vCPUs (Intel Xeon).", "Together these used 2.5 vCPU-hours."]}}